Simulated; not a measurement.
{"formula": "Ca3MgIn2", "space_group": "Cmmm", "property": "relaxed structure and formation energy", "method": {"name": "r²SCAN", "program": "dft", "known_error": "On alloys and other crystals with few anions or none in our tests, it missed measured formation enthalpies by 0.05 eV per atom and volumes by 1.5% on average. Its competing phases and elements may have used one too. Put on one zero, their energies agreed within 0.13 meV per atom in nine of ten, but about one magnetic run in fifty ended in another state."}, "notes": ["A learned potential took the relaxation's first steps, and DFT finished it. No distortion of lower symmetry was looked for, except any that an order of spins or orbitals brings, so the crystal may be unstable against one.", "The hull is built from a list of measured and predicted phases of these elements, in the same method. Most of those were relaxed by a learned potential and then loosely by DFT, which in a few left the potential's cell as it was.", "The states at the Fermi level are averaged over about 0.1 eV.", "A label such as Ca1 counts that element's sites, in the structure's order.", "The formation energy is relative to fcc Ca, hcp Mg and tetragonal In.", "Our list of phases has no other structure of this formula, so none was compared."], "values": {"formation_energy_eV_per_atom": -0.433, "energy_above_hull_meV_per_atom": 14, "cohesive_energy_eV_per_atom": 2.56, "band_gap_eV": 0.0, "states_at_fermi_level_per_eV_per_atom": 0.53, "unenhanced_sommerfeld_coefficient_mJ_per_K2_per_mol_of_atoms": 1.25, "density_g_per_cm3": 3.57, "volume_Å3_per_atom": 28.98, "magnetic_order": "none", "dimensions_of_bonding": 3, "is_polar": false, "nearest_neighbours_Å": {"Ca–In": 3.25, "Ca–Mg": 3.35}, "neighbours": {"Ca1": "4 In at 3.25 Å, 4 Mg at 3.35 Å and 6 Ca (2 at 3.88 and 4 at 3.94 Å)", "Ca2": "6 In (4 at 3.35 and 2 at 3.38 Å), 2 Mg at 3.44 Å and 6 Ca (2 at 3.72, 2 at 3.88 and 2 at 3.94 Å)", "Mg": "8 Ca (4 at 3.35 and 4 at 3.44 Å)", "In": "8 Ca (2 at 3.25, 4 at 3.35 and 2 at 3.38 Å)"}, "shortest_distances_of_other_pairs_Å": {"Mg–In": 3.78, "Mg–Mg": 3.88, "In–In": 3.88}, "lowest_mixture_of_other_formulas": [{"formula": "Ca2In", "space_group": "Pnma", "share_of_atoms": 0.333, "formation_energy_eV_per_atom": -0.468, "structure_is_from": "the Materials Project"}, {"formula": "CaIn", "space_group": "I4/mmm", "share_of_atoms": 0.333, "formation_energy_eV_per_atom": -0.586, "structure_is_from": "the Materials Project"}, {"formula": "Ca2Mg3In", "space_group": "P6_3/mmc", "share_of_atoms": 0.333, "formation_energy_eV_per_atom": -0.287, "structure_is_from": "our own calculations"}], "energy_above_that_mixture_meV_per_atom": 14}, "structure": {"cell": {"a": 5.454, "b": 16.427, "c": 3.881}, "sites": [["Ca", "2a", 0, 0, 0], ["Ca", "4i", 0, 0.3272, 0], ["Mg", "2c", 0.5, 0, 0.5], ["In", "4j", 0, 0.159, 0.5]], "relaxed_in": "r²SCAN", "before_relaxation": {"source": "a calculated one from the Alexandria database", "space_group": "Cmmm", "cell": {"a": 5.434, "b": 16.374, "c": 3.943}, "sites": [["Ca", "2a", 0, 0, 0], ["Ca", "4i", 0, 0.3281, 0], ["Mg", "2c", 0.5, 0, 0.5], ["In", "4j", 0, 0.1599, 0.5]]}}, "notes_on_the_results": {"notes": ["The relaxed crystal is itself among the listed phases, one from Alexandria.", "No lower state came from starting with parallel or opposed spins."]}, "run_times": {"relaxation_and_ground_state": ["The learned potential PET-MAD, first guess at the structure, which DFT may not use (6 atoms): 12 s on 4 vCPUs (AMD EPYC).", "r²SCAN single point, 9 runs: from 8 s (6 atoms, 240 k-points, light settings) to 34 s (12 atoms, 112 k-points, spin-polarised, light settings) on 4 vCPUs (AMD EPYC), summing to 2.4 min.", "r²SCAN single point, 3 runs (12 atoms, 120 k-points, spin-polarised, light settings): 5 to 13 s each on 16 vCPUs (AMD EPYC), summing to 27 s.", "r²SCAN relaxation (6 atoms, 240 k-points, 4 steps): 20 s on 4 vCPUs (AMD EPYC).", "r²SCAN relaxation (6 atoms, 486 k-points, 5 steps): 10 s on 16 vCPUs (AMD EPYC).", "r²SCAN single point with band energies (6 atoms, 240 k-points, bands at 220 k-points): 6 s on 16 vCPUs (AMD EPYC).", "Together these used 23 vCPU-minutes."]}}